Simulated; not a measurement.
{"formula": "Zr5Ta", "space_group": "Cm", "property": "relaxed structure and formation energy", "method": {"name": "r²SCAN", "program": "dft", "known_error": "On alloys and other crystals with few anions or none in our tests, it missed measured formation enthalpies by 0.05 eV per atom and volumes by 1.5% on average. Its competing phases and elements may have used any of our builds. Put on one zero, their energies agreed within 0.13 meV per atom in nine of ten, but about one magnetic run in fifty ended in another state."}, "notes": ["DFT took every step of the relaxation. No distortion of lower symmetry was looked for, except any that an order of spins or orbitals brings, so the crystal may be unstable against one.", "The values with spin–orbit coupling rest on a further run, with no atom moved. All the others leave it out.", "The hull is built from a list of measured and predicted phases of these elements, in the same method. Most of those were relaxed by a learned potential and then loosely by DFT, which in a few left the potential's cell as it was.", "In our tests the cohesive energies of 22 transition metals missed by 0.4 eV per atom on average, and a compound carries its elements' errors in proportion.", "The states at the Fermi level are averaged over about 0.1 eV.", "A label such as Zr1 counts that element's sites, in the structure's order.", "The formation energy is relative to ω-Zr (lower in r²SCAN than its usual form) and bcc Ta.", "Our list of phases has no other structure of this formula, so none was compared."], "caution": "Some of these results are doubtful; see the notes after them.", "structure": {"cell": {"a": 11.028, "b": 3.571, "c": 7.053, "beta": 105.32}, "sites": [["Zr", "2a", 0, 0, 0], ["Zr", "2a", 0.0248, 0, 0.5822], ["Zr", "2a", 0.319, 0, 0.6869], ["Zr", "2a", 0.3476, 0, 0.2203], ["Zr", "2a", 0.6495, 0, 0.3333], ["Ta", "2a", 0.6902, 0, 0.9099]], "relaxed_in": "r²SCAN", "before_relaxation": {"source": "a calculated one from the Alexandria database", "space_group": "Cm", "cell": {"a": 11.053, "b": 3.564, "c": 7.051, "beta": 105.67}, "sites": [["Zr", "2a", 0, 0, 0], ["Zr", "2a", 0.0246, 0, 0.5793], ["Zr", "2a", 0.3201, 0, 0.6837], ["Zr", "2a", 0.3482, 0, 0.2191], ["Zr", "2a", 0.6511, 0, 0.3343], ["Ta", "2a", 0.6906, 0, 0.9054]]}}, "values": {"formation_energy_eV_per_atom": 0.107, "energy_above_hull_meV_per_atom": 109, "cohesive_energy_eV_per_atom": 5.96, "band_gap_eV": 0.0, "states_at_fermi_level_per_eV_per_atom": 0.97, "unenhanced_sommerfeld_coefficient_mJ_per_K2_per_mol_of_atoms": 2.28, "density_g_per_cm3": 7.9, "volume_Å3_per_atom": 22.32, "magnetic_order": "none", "formation_energy_with_spin_orbit_eV_per_atom": 0.106, "band_gap_with_spin_orbit_eV": 0.0, "states_at_fermi_level_with_spin_orbit_per_eV_per_atom": 0.97, "dimensions_of_bonding": 3, "is_polar": true, "nearest_neighbours_Å": {"Zr–Ta": 2.95, "Zr–Zr": 3.03}, "neighbours": {"Zr1": "3 Ta (2 at 2.95 and 1 at 3.31 Å) and 10 Zr (7 at 3.03 to 3.13 and 3 at 3.57 to 3.74 Å)", "Zr2": "10 Zr at 3.03 to 3.57 Å and 2 Ta at 3.10 Å", "Zr3": "2 Ta at 2.98 Å and 11 Zr at 3.12 to 3.69 Å", "Zr4": "2 Ta at 3.00 Å and 12 Zr at 3.09 to 3.74 Å", "Zr5": "11 Zr at 3.06 to 3.57 Å and 1 Ta at 3.14 Å", "Ta": "10 Zr at 2.95 to 3.31 Å and 2 Ta at 3.57 Å"}, "lowest_mixture_of_other_formulas": [{"formula": "Zr", "share_of_atoms": 0.833}, {"formula": "Ta", "space_group": "P-42_1m", "share_of_atoms": 0.167, "formation_energy_eV_per_atom": -0.01, "lies_below_the_elements_reference": true, "structure_is_from": "the Materials Project"}], "energy_above_that_mixture_meV_per_atom": 109}, "notes_on_the_results": {"notes": ["Started from a learned potential's guess instead, DFT relaxes the crystal into another form, which isn't clearly lower.", "No lower state came from starting with parallel or opposed spins."]}, "run_times": {"relaxation_and_ground_state": ["The learned potential PET-MAD, first guess at the structure, which DFT may not use (6 atoms): 15 s on 4 vCPUs (AMD EPYC).", "r²SCAN single point, 29 runs (6 atoms): from 10 s (240 k-points, light settings) to 40 s (240 k-points, spin-polarised, light settings) on 4 vCPUs (AMD EPYC), summing to 12 min.", "r²SCAN single point, 3 runs: from 11 s (6 atoms, 800 k-points) to 22 s (12 atoms, 144 k-points, spin-polarised, light settings) on 16 vCPUs (AMD EPYC), summing to 47 s.", "r²SCAN relaxation, 5 runs (6 atoms): from 14 s (288 k-points, 6 steps) to 35 s (288 k-points, 14 steps) on 16 vCPUs (AMD EPYC), summing to 1.9 min.", "r²SCAN relaxation (6 atoms, 120 k-points, 5 steps): 21 s on 4 vCPUs (AMD EPYC).", "r²SCAN single point with band energies (6 atoms, 400 k-points, bands at 451 k-points): 17 s on 16 vCPUs (AMD EPYC).", "r²SCAN single point with density of states (6 atoms, 162 k-points, 1,296-point k-mesh for the density of states): 7 s on 16 vCPUs (AMD EPYC).", "r²SCAN+SOC single point with density of states (6 atoms, 162 k-points, 1,296-point k-mesh for the density of states): 26 s on 16 vCPUs (AMD EPYC).", "Together these used 1.8 vCPU-hours."]}}